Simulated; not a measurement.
{"formula": "Sb2O3", "space_group": "Fd-3m", "property": "relaxed structure and ground state", "method": {"name": "r²SCAN0", "program": "dft", "in_general": "The crystal is relaxed with density functional theory in a plane-wave PAW code, using r²SCAN0, a hybrid of r²SCAN with a quarter of exact exchange, with spin. DFT starts from a learned potential's guess (PET-MAD or PET-OMat) where that lies near the starting structure, and from the starting structure too where the guess goes far. A few collinear magnetic orders are tried wherever a moment survives, and the relaxation keeps the starting symmetry unless such an order lowers it. All this is at 0 K, for perfectly ordered crystals, without zero-point energy, spin–orbit coupling, a Hubbard U or long-range dispersion forces. Here r²SCAN relaxes each crystal first and searches its magnetic orders. r²SCAN0 then relaxes it again on a coarser k-mesh, and its energy is corrected to the usual mesh by the change that r²SCAN shows between the two. In HSE06, where we tested it, that leaves an error of about 2 meV per atom in an insulator, and up to 20 in a metal. Where both functionals give a crystal no moments and a gap of over 0.15 eV, and r²SCAN shows that the coarser mesh displaces its structure, that is corrected in the same way."}, "values": {"volume_Å3_per_atom": 17.95, "density_g_per_cm3": 5.39, "formation_energy_eV_per_atom": -1.384, "band_gap_eV": 5.33, "least_direct_gap_eV": 5.49, "magnetic_order": "none"}, "structure": {"origin_choice": 2, "cell": {"a": 11.283}, "sites": [["Sb", "32e", 0.2376, 0.2376, 0.2376], ["O", "48f", 0.3068, 0.125, 0.125]], "relaxed_in": "r²SCAN0", "starting_structure": "a measured one from the Crystallography Open Database", "before_relaxation": {"space_group": "Fd-3m", "origin_choice": 2, "cell": {"a": 11.152}, "sites": [["Sb", "32e", 0.2397, 0.2397, 0.2397], ["O", "48f", 0.3113, 0.125, 0.125]]}}, "measured": ["Measured at an unlisted temperature: a = 11.152 Å (Svensson, Acta Crystallographica B, 1975; COD 9007609). The relaxed volume is 3.6% larger. In the measured cell, the relaxed fractional coordinates put every atom within 0.05 Å of its measured place."], "notes_on_the_results": {"notes": ["Relaxed Sb₂O₃: space group Fd-3m, 20 atoms in the primitive cell, 17.95 Å³ per atom, 5.39 g/cm³", "Neighbours: Sb has 3 O at 1.96 Å [SbO₃ trigonal pyramid]. O has 2 Sb at 1.96 Å (133° apart). The shortest Sb–Sb distance is 3.59 Å.", "The strongest bonds, judged by their lengths, form separate Sb₄O₆ groups, and the shortest contact between those is Sb–O at 2.99 Å.", "Formation energy: −1.384 eV per atom, from rhombohedral Sb (space group R-3m) and O₂ molecules.", "Magnetism: no moments.", "r²SCAN had relaxed the crystal to 18.03 Å³ per atom.", "Band gap (r²SCAN0): 5.33 eV, indirect, from L to Γ. The least direct gap is 5.49 eV, at a point near k = (0.26, 0, 0). On this structure r²SCAN's gap is 3.74 eV, from a point near k = (0.67, 0.67, 0) to Γ, and its least direct gap is 3.92 eV. Here k is in the reciprocal axes of the conventional cell."]}, "run_times": {"this_calculation": ["r²SCAN single point, 3 runs (20 atoms): from 3 s (2×2×2 k-mesh) to 9 s (3×3×3 k-mesh, spin-polarised) on 4 vCPUs (AMD EPYC), summing to 18 s.", "r²SCAN relaxation (20 atoms, 3×3×3 k-mesh, 7 steps): 7 s on 4 vCPUs (AMD EPYC).", "r²SCAN relaxation (20 atoms, 5×5×5 k-mesh, 2 steps): 4 s on 16 vCPUs (AMD EPYC).", "r²SCAN0 relaxation (20 atoms, 2×2×2 k-mesh, 5 steps): 15 s on 16 vCPUs (AMD EPYC).", "r²SCAN single point with band energies, 2 runs (20 atoms, 3×3×3 k-mesh): 6 s (bands at 19 k-points) and 7 s (bands at 21 k-points) on 4 vCPUs (AMD EPYC).", "r²SCAN0 single point with band energies (20 atoms, 16 k-points, bands at 3 k-points): 18 s on 16 vCPUs (AMD EPYC).", "Together these used 12 vCPU-minutes."]}}